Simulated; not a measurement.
{"formula": "LaInO3", "space_group": "P6_3/mmc", "property": "Seebeck coefficient against doping and temperature", "of": {"carriers": "holes"}, "method": {"name": "Boltzmann equation at a constant relaxation time, on HSE06's bands with spin–orbit coupling, as our own script fitted them to its levels and r²SCAN's", "program": "The DFT code and BoltzTraP2 26.3.1", "known_error": "In our only tests with gaps over 1 eV in r²SCAN, on three oxides and TiCoSb, whose gaps reach 2.2 eV, it fell short of all 14 measured coefficients, typically by a third. Our checks add no k-points between the lines that a note describes, so a value can occasionally be off by several times what they show, above all where many bands cross near an edge, as in a supercell."}, "notes": ["Each mass is that of one parabolic band with as many holes and the same conductivity or Seebeck coefficient.", "The values without an axis are for grains of all orientations side by side.", "While one sign of carrier conducts, the coefficient depends on how the relaxation time changes with energy, and not on its length. The second set of values has scattering in proportion to the density of states, which in doped crystals missed measurements by more, nearly always falling short, and sometimes had the wrong sign.", "Doping only moves the Fermi level in the static crystal's bands, which is crude at 10²¹ per cm³. Phonon drag and polarons are left out, and whether the crystal can be so doped or so heated isn't calculated.", "The remaining notes are on the crystal's structure and ground state.", "The gap in r²SCAN is typically 20 to 30% too narrow, by our tests."], "caution": "Some of these results are doubtful; see the notes after them.", "values": {"net_doping_per_cm3": [1e+18, 1e+19, 1e+20, 1e+21], "seebeck_coefficient_microvolt_per_K": {"300 K": [831, 632, 434, 234], "600 K": [872, 673, 475, 275], "900 K": [897, 698, 500, 301]}, "seebeck_coefficient_with_scattering_by_density_of_states_microvolt_per_K": {"300 K": [845, 647, 448, 249], "600 K": [872, 674, 475, 274], "900 K": [889, 690, 492, 292]}, "seebeck_coefficient_by_axis_microvolt_per_K": {"a": {"300 K": [822, 624, 425, 225], "600 K": [858, 660, 462, 261], "900 K": [886, 688, 489, 290]}, "c": {"300 K": [848, 649, 451, 252], "600 K": [892, 694, 496, 296], "900 K": [912, 713, 515, 315]}}, "conductivity_over_relaxation_time_1e18_per_ohm_m_s": {"300 K": [0.0081, 0.081, 0.81, 8.1], "600 K": [0.0076, 0.076, 0.76, 7.6], "900 K": [0.0069, 0.069, 0.69, 6.8]}, "conductivity_over_relaxation_time_by_axis_1e18_per_ohm_m_s": {"a": {"300 K": [0.0082, 0.082, 0.82, 8.1], "600 K": [0.007, 0.07, 0.7, 6.9], "900 K": [0.006, 0.06, 0.6, 5.9]}, "c": {"300 K": [0.008, 0.08, 0.8, 8.1], "600 K": [0.0088, 0.088, 0.88, 8.9], "900 K": [0.0087, 0.087, 0.87, 8.7]}}, "fermi_level_below_the_valence_band_top_eV": {"300 K": [-0.2, -0.14, -0.08, -0.01], "600 K": [-0.43, -0.31, -0.19, -0.07], "900 K": [-0.68, -0.5, -0.32, -0.13]}, "conductivity_mass_in_electron_masses": {"300 K": [3.5, 3.5, 3.5, 3.5], "600 K": [3.7, 3.7, 3.7, 3.7], "900 K": [4.1, 4.1, 4.1, 4.1]}, "seebeck_mass_in_electron_masses": {"300 K": [14, 14, 14, 13], "600 K": [9.3, 9.3, 9.3, 9.0], "900 K": [7.6, 7.6, 7.6, 7.4]}, "highest_power_factor_over_relaxation_time_1e10_W_per_m_K2_s": {"300 K": 44, "600 K": 57, "900 K": 62}, "doping_at_that_power_factor_per_cm3": {"300 K": 1e+21, "600 K": 1e+21, "900 K": 1e+21}, "seebeck_coefficient_at_that_power_factor_microvolt_per_K": {"300 K": 234, "600 K": 275, "900 K": 301}, "gap_of_these_bands_eV": 3.63}, "structure": {"cell": {"a": 3.837, "c": 12.318}, "sites": [["La", "2a", 0, 0, 0], ["In", "2c", "1/3", "2/3", 0.25], ["O", "2b", 0, 0, 0.25], ["O", "4f", "1/3", "2/3", 0.0818]], "relaxed_in": "r²SCAN", "starting_structure": "a calculated one from the Alexandria database"}, "ground_state": {"method": "r²SCAN", "program": "dft", "energy_above_hull_meV_per_atom": 30, "magnetic_order": "none"}, "notes_on_the_results": {"notes": ["The bands are r²SCAN's, corrected by a fit to HSE06's own levels at 40 k-points. Near the edges the fit misses a point that is left out of it by about 8 meV, on average.", "The bands have a gap of 3.63 eV, against a gap of 2.72 eV in r²SCAN with spin–orbit coupling. HSE06 places f bands only roughly, so these results would be unreliable if the narrow f bands of La lay near a band edge, which this calculation doesn't tell.", "The sums count the calculated bands' states within 1.2 eV of the band edges, with BoltzTraP2's limit on the Fermi function's argument (fd._FD_XMAX) set to 60. For the second set, our script finds the mean squared velocity at each energy in bins of 0.005 meV, on up to eight randomly shifted k-meshes.", "BoltzTraP2 interpolated the bands from 441 k-points that symmetry leaves distinct, and misses further points near the edges by about 2 meV. The crystal's lattice planes lie up to 12.3 Å apart, so each k-point near a band edge was put on a line of 12 across the zone, at right angles to those planes. As a check, the sums were repeated with lines of half as many, and with a Fourier series that is smoother from one line to the next, each time with other random shifts. That changes the given tables of Seebeck coefficients and conductivities by 4% or less, with a coefficient's size taken as at least 86 μV/K and at most 500.", "The highest power factor is sought among the dopings of 10¹⁷ to 10²¹ per cm³ that give the coefficient the carriers' own sign, and leave the Fermi level within 0.5 eV of the gap. At 300, 600 and 900 K it is still rising at one of those limits.", "The remaining notes are on the crystal's structure and ground state.", "The crystal lies 30 meV per atom above another structure of this formula, a measured one (COD 2013696) in space group Pnma."]}, "run_times": {"this_property": ["r²SCAN+SOC single point with band energies, 5 runs (10 atoms, 72 k-points): from 5 s (bands at 16 k-points) to 23 s (bands at 110 k-points) on 16 vCPUs (AMD EPYC), summing to 56 s.", "r²SCAN+SOC single point with band energies (10 atoms, 72 k-points, bands at 10 k-points): 16 s on 4 vCPUs (AMD EPYC).", "Gaussian-process model of a hybrid's correction to the bands, 3 runs: 2 s each on 4 vCPUs (AMD EPYC), summing to 6 s.", "HSE06+SOC single point with band energies, 2 runs (10 atoms, 50 k-points, light settings): 73 s (bands at 12 k-points) and 84 s (bands at 18 k-points) on 16 vCPUs (AMD EPYC).", "r²SCAN+SOC single point with band energies, 2 runs (10 atoms, 72 k-points): 17 s (bands at 141 k-points) and 28 s (bands at 142 k-points) on 16 vCPUs (Intel Xeon).", "BoltzTraP2, band interpolation and Boltzmann transport, 3 runs (10 atoms, 12 bands): from 26 s (441 irreducible k-points) to 37 s (348 irreducible k-points) on 4 vCPUs (AMD EPYC), summing to 94 s.", "Together these used 77 vCPU-minutes."]}}